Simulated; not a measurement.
{"formula": "Lu", "space_group": "P6_3/mmc", "property": "the elastic constants, and the bulk, shear and Young's moduli, in a hybrid", "method": {"name": "small strains in a hybrid, starting from the crystal as relaxed in r²SCAN0", "program": "dft", "run_in": "r²SCAN0", "in_general": "The crystal is strained slightly along each independent direction, in the hybrid that relaxed it and its own magnetic order. Each cell's atoms are relaxed on a coarse k-mesh, and r²SCAN's change of stress on a fine one corrects for that, except in a magnetic or correlated insulator, or where a strain nearly closes r²SCAN's gap. The moduli are Hill's means at 0 K. The DFT code relaxes the crystal and each strained cell's atoms, and gives the stresses. Our own scripts combine them and fit the constants."}, "caution": "Some of these results are doubtful; see the notes after them.", "structure": {"cell": {"a": 3.515, "c": 5.677}, "sites": [["Lu", "2c", "1/3", "2/3", 0.25]], "relaxed_in": "r²SCAN0", "starting_structure": "a measured one from the Crystallography Open Database"}, "values": {"bulk_modulus_in_GPa": 50, "shear_modulus_in_GPa": 43, "Young's_modulus_in_GPa": 100}, "notes_on_the_results": {"notes": ["The DFT code strained the relaxed crystal in r²SCAN0. Its largest moment is 0.38 μB. Its stresses are corrected for a coarse k-mesh by runs of r²SCAN. r²SCAN has next to no gap there, so that correction is rough. With unscreened exchange a metal's shear constants may be further off. HSE06 is poor for d metals. In a magnetic alloy or element, r²SCAN0 has several states of the d orbitals, and one of lower symmetry may lie below this one. In our tests in HSE06 one did in four of eight such metals, by 0.04 to 0.21 eV per atom.", "Elastic constants in GPa (atoms relaxed under strains of about 2%, x along a and y in the plane of a and b): C₁₁ = 109, C₁₂ = 34.6, C₁₃ = 9.2, C₃₃ = 129, C₄₄ = 41.4.", "A polycrystal, by Hill's mean: bulk modulus 50.3 GPa, shear modulus 42.8 GPa, Young's modulus 100 GPa, Poisson's ratio 0.17.", "With 1,176 k-points on the coarse mesh in place of 847, the bulk and shear moduli are 50.4 and 40.8 GPa, and single strains' stiffnesses move by up to 10%.", "Held at the hybrid's lattice and not its own, and with its atoms relaxed, r²SCAN gives a bulk modulus of 43.7 GPa and a shear modulus of 34.8 GPa."], "on_the_method": {"caveats": ["The DFT code strained the relaxed crystal in r²SCAN0. Its largest moment is 0.38 μB. Its stresses are corrected for a coarse k-mesh by runs of r²SCAN.", "With 1,176 k-points on the coarse mesh in place of 847, the bulk and shear moduli are 50.4 and 40.8 GPa, and single strains' stiffnesses move by up to 10%.", "r²SCAN has next to no gap there, so that correction is rough. With unscreened exchange a metal's shear constants may be further off. HSE06 is poor for d metals. In a magnetic alloy or element, r²SCAN0 has several states of the d orbitals, and one of lower symmetry may lie below this one. In our tests in HSE06 one did in four of eight such metals, by 0.04 to 0.21 eV per atom."]}}, "run_times": {"this_calculation": ["r²SCAN relaxation in a fixed cell for the elastic constants, 5 runs (2 atoms, 7,935 k-points, spin-polarised): from 21 s (1 step) to 5.1 min (3 steps) on 16 vCPUs, summing to 11 min.", "r²SCAN0 relaxation in a fixed cell for the elastic constants, 5 runs (2 atoms, 847 k-points, spin-polarised): from 2.1 min (1 step) to 12 min (2 steps) on 16 vCPUs, summing to 31 min.", "r²SCAN single point for the elastic constants, 14 runs (2 atoms, spin-polarised): from 22 s (847 k-points) to 2.7 min (7,935 k-points) on 4 vCPUs (Intel Xeon), summing to 16 min.", "r²SCAN single point for the elastic constants, 2 runs (2 atoms, 7,935 k-points, spin-polarised): 74 s to 2.0 min each on 16 vCPUs (AMD EPYC).", "r²SCAN0 single point for the elastic constants, 4 runs (2 atoms, 1,176 k-points, spin-polarised): 2.6 to 13 min each on 16 vCPUs, summing to 35 min.", "Together these used 23 vCPU-hours."]}}